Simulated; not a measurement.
{"property": "XPS core-level shifts at a defect", "host": "rutile SnO₂", "formula": "SnO2", "space_group": "P4_2/mnm", "defect": "N on a site of O next to a vacancy of O", "symbol": "N_O–v_O(+1)", "charge": 1, "series": ["Core-level shifts of N in rutile SnO₂", "Core-level shifts of the host's atoms around a guest on a site of O next to a vacancy of O in rutile SnO₂"], "method": "Every value is calculated by DFT, and not measured, in the plane-wave PAW program VASP 6.6.1. The cell has 120 sites, on a lattice from r²SCAN in our DFT code, with one mean-value k-point, a cutoff of 410 eV and the PAW files N, O and Sn_d. The start is the lowest state of this charge in an earlier search of many sites, shapes and spins, in r²SCAN and HSE06. Its relaxation is in the meta-GGA r²SCAN, as a closed shell. That state's bonds, charges and core levels are used to choose at most three atoms, within 5.5 Å of the defect. On that structure, r²SCAN, the screened hybrid HSE06 and the GGA PBEsol give each one's binding energy as the difference of two total energies (ΔSCF), without and with a whole core hole. Its electron leaves the cell, the valence electrons relax, and the atoms and the other core electrons are held. The hole has no spin, and there is no spin–orbit coupling. Such an energy holds a constant of the PAW file, so only its shift is given, from a reference in the same supercell. Our own code aligns each cell with the perfect one by its far atoms' core levels, and takes out the potential of a charged defect's images, as Kumagai and Oba's point charges (Phys. Rev. B 89, 195205) in the crystal's calculated static permittivity. Bader charges are from critic2, with the smooth valence density summed in the whole density's basins, so they can differ from all-electron ones. The warm-ups start from neutral atoms' density, which in a charged cell draws a harmless warning from VASP's mixer (BRMIX).", "definitions": "A positive shift is to a higher binding energy. It's that between two peaks of one sample, with one Fermi level, in the limit of few defects. A defect that moves the Fermi level also moves all the peaks together, which isn't counted. A charged defect's own potential is counted, with no screening by free carriers or by a nearby defect of the other sign. The initial-state part is from the Kohn–Sham core level in the ground state, and the screening part is the rest, which is negative where the electrons screen the hole better than at the reference. The final state is the one that an SCF with a closed shell reached, and there are no satellites, widths or intensities. Few atoms lie beside a dilute defect, so a shift doesn't show that its peak could be seen. A small v is a vacancy.", "lab_check": "This method missed its lab check, whose mark was a mean miss of 25%. On 36 shifts of a host's atom with one or two known bonds changed, r²SCAN's mean miss was 0.63 eV, or 56% of the measured shifts' mean size (59% in HSE06 and 52% in PBEsol). Of the 34 that were measured at 0.3 eV or more, it gave 33 the right sign and 1 almost no shift, but it gave the smaller shift of Si–H in silicon the wrong sign. All are lines of O, C, Si, Ge or As, so no metal's line was checked, and none was measured at a lone defect in a bulk crystal. They are of the same bond at a surface, at an interface or in a film, where its strain, screening and charge differ. Our shift was too large in 13 of the 14 where our defect was charged (mostly O–H), and too small in 15 of the 22 where it was neutral. On 6 shifts between two forms of a guest, mostly in heavily doped or implanted samples, r²SCAN's mean miss was 2.55 eV (89%), with every sign right. Most of that miss is from two shifts in SiO₂ between forms of opposite charge, which it made about 2.5 times too large.", "known_error": "In our tests in r²SCAN, a cell about twice as large moved 35 shifts at 16 charged defects by a mean 0.02 eV (1.5% of their mean size) and at most 0.08, and 12 shifts at 6 neutral ones by a mean 0.04 eV (6%) and at most 0.15, at a deep defect in silicon. A cutoff of 600 eV with harder PAW files for the light elements moved 20 shifts by a mean 0.01 eV (0.7%). Like atoms' core levels in the perfect cells differ by up to 0.04 eV, and mostly by under 0.01, so a shift of under 0.1 eV means little. Searching 61 defects again, with three times the random moves, found a lower state at 7 of their 183 stable charges (4%).", "lines": [{"line": "N 1s", "atom": "N1", "which": "the defect's own N", "neighbours_in_r²SCAN": "3 Sn at 1.99 to 2.10 Å", "Bader_charge_in_r²SCAN_e": -1.5, "against": "the line of N_O(-1) in the same crystal", "shift_eV": {"r²SCAN": 1.53, "HSE06": 1.55, "PBEsol": 1.43}, "agreement_between_methods": "The three methods agree on the sign. They span 0.12 eV, or 8% of their mean size.", "parts_in_r²SCAN_eV": {"initial_state": 1.62, "screening": -0.09}, "alignment_and_images_included_in_r²SCAN_eV": 0.58, "reference_sites_in_r²SCAN": [{"neighbours": "3 Sn at 2.00 to 2.01 Å", "Bader_charge_e": -1.56}]}, {"line": "Sn 3d", "atom": "Sn3", "which": "the Sn whose bonds the defect changes most, or one of several such, which is on or near a site of its own, 2.0 Å from the nearest part of the defect", "neighbours_in_r²SCAN": "1 N at 1.99 Å and 4 O at 1.99 to 2.07 Å", "Bader_charge_in_r²SCAN_e": 2.38, "against": "the line of Sn in the perfect crystal", "shift_eV": {"r²SCAN": 0.31, "HSE06": 0.33, "PBEsol": 0.32}, "agreement_between_methods": "The three methods agree on the sign. They span 0.02 eV, or 6% of their mean size.", "parts_in_r²SCAN_eV": {"initial_state": 0.48, "screening": -0.17}, "alignment_and_images_included_in_r²SCAN_eV": 0.27, "reference_sites_in_r²SCAN": [{"neighbours": "6 O at 2.06 to 2.07 Å", "Bader_charge_e": 2.58}]}, {"line": "O 1s", "atom": "O7", "which": "of the O at and around the defect, the one with the largest initial-state shift, which is on or near a site of its own, 2.8 Å from the nearest part of the defect", "neighbours_in_r²SCAN": "3 Sn at 2.04 to 2.10 Å", "Bader_charge_in_r²SCAN_e": -1.26, "against": "the line of O in the perfect crystal", "shift_eV": {"r²SCAN": 0.6, "HSE06": 0.63, "PBEsol": 0.58}, "agreement_between_methods": "The three methods agree on the sign. They span 0.05 eV, or 8% of their mean size.", "parts_in_r²SCAN_eV": {"initial_state": 0.73, "screening": -0.13}, "alignment_and_images_included_in_r²SCAN_eV": 0.25, "reference_sites_in_r²SCAN": [{"neighbours": "3 Sn at 2.06 to 2.07 Å", "Bader_charge_e": -1.29}]}], "structure_in_r²SCAN": {"shape": "One N lies on a 3-fold site of O, with 3 Sn at 1.99 to 2.10 Å. A 3-fold site of O is empty, 2.52 Å from the N.", "largest_force_eV_per_Å": 0.04, "triplet_above_the_closed_shell_at_this_structure_and_k_point_eV": 1.68, "nearest_and_most_shifted_atoms": {"columns": "atom, x, y and z (Å from the defect's middle), Bader charge (e), and initial-state shift (eV; N 1s, O 1s and Sn 3d) from its own site in the perfect crystal, or for one of the defect's own atoms from its reference", "rows": ["N1 -0.888 -0.892 0.000 -1.50 +1.62", "Sn2 -0.183 -0.180 1.715 +2.38 +0.48", "Sn3 -0.182 -0.180 -1.715 +2.38 +0.48", "Sn4 -2.374 -2.376 0.000 +2.52 +0.21", "Sn5 2.518 2.527 0.000 +2.46 +0.91", "O6 1.366 3.191 -1.542 -1.27 +0.73", "O7 1.366 3.191 1.542 -1.26 +0.73", "O8 3.196 1.383 -1.543 -1.26 +0.72", "O9 3.196 1.383 1.543 -1.26 +0.72", "O10 1.470 -1.421 -1.609 -1.28 +0.32", "O11 1.469 -1.422 1.609 -1.28 +0.32", "O12 -1.441 1.460 -1.611 -1.28 +0.32", "O13 -1.441 1.460 1.612 -1.28 +0.32", "O14 -3.339 -1.498 1.623 -1.29 +0.23", "O15 -3.339 -1.498 -1.623 -1.29 +0.23", "O16 -1.499 -3.342 1.624 -1.28 +0.23", "Sn17 2.320 2.326 3.188 +2.57 +0.48", "Sn18 2.321 2.326 -3.188 +2.57 +0.48", "O19 3.911 3.885 0.000 -1.29 +0.60"]}, "references": {"N_O(-1)": "One N lies on a 3-fold site of O, with 3 Sn at 2.00 to 2.01 Å."}, "primitive_cell_Å": ["0.0000 0.0000 3.2007", "4.7596 0.0000 0.0000", "0.0000 4.7596 0.0000"], "supercell_matrix": [[-2, 2, -1], [2, -1, -2], [-2, -2, 1]], "nearest_image_Å": 12.4}, "run_times": ["r²SCAN relaxation in VASP, with core levels and a triplet's single point, 2 runs (119 to 120 atoms): 554 to 586 s each on 16 vCPUs (AMD EPYC).", "r²SCAN relaxation of the perfect cell in VASP, with core levels (120 atoms): 275 s on 16 vCPUs (AMD EPYC).", "r²SCAN single point in VASP, and its Bader charges in critic2, 3 runs (119 to 120 atoms): 168 to 183 s each on 16 vCPUs (AMD EPYC).", "r²SCAN single points without a core hole and with each, in VASP, from a semilocal warm-up, 4 runs (119 to 120 atoms): 376 to 1,103 s each on 16 vCPUs (AMD EPYC).", "HSE06 single point without a core hole, in VASP, from a semilocal warm-up, 3 runs (119 to 120 atoms): 693 to 1,169 s each on 16 vCPUs (AMD EPYC).", "HSE06 single point with a core hole, in VASP, from a semilocal warm-up, 6 runs (119 to 120 atoms): 631 to 1,626 s each on 16 vCPUs (AMD EPYC).", "PBEsol single points without a core hole and with each, in VASP, from a semilocal warm-up, 4 runs (119 to 120 atoms): 220 to 337 s each on 16 vCPUs (AMD EPYC).", "PBEsol single point without a core hole, in VASP, from a semilocal warm-up (120 atoms): 95 s on 16 vCPUs (Intel Xeon)."]}